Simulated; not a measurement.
{"formula": "Ba2ScWO6", "space_group": "C2/m", "property": "altermagnetism and spin splitting", "method": {"name": "r²SCAN+U (U = 3 eV on W)", "program": "dft", "known_error": "Its classing of a given order agreed with a second analysis for all 137 antiferromagnets in our tests, so it is as sure as the calculated order and structure."}, "notes": ["These values belong to the calculated collinear order, which may well not be the real one, and another order would have others.", "The values leave out spin–orbit coupling.", "The remaining notes are on the crystal's structure and ground state.", "The gap in r²SCAN+U may be too narrow, but a U on Mo or W can also open a gap in a crystal that is really a metal.", "The magnetic orders were compared without spin–orbit coupling, which is strong on W, and can change which is lowest.", "r²SCAN+U can choose the wrong magnetic order, or give one to a crystal that really has none.", "A U can give moments to a compound with one d electron that really has none, as it does the metal SrVO₃, and VO₂, whose ions really pair.", "With a U, an order of the d orbitals can distort a crystal far more than it really does."], "caution": "The crystal's structure or ground state is in some doubt; see the notes after the results.", "values": {"is_altermagnet": false, "largest_spin_moment_within_a_sphere_μB": 0.42}, "structure": {"cell": {"a": 10.175, "b": 5.934, "c": 10.236, "beta": 110.06}, "sites": [["Ba", "4i", 0.1291, 0, 0.392], ["Ba", "4i", 0.2841, 0, 0.8444], ["Sc", "4i", 0.4051, 0, 0.2174], ["W", "2a", 0, 0, 0], ["W", "2d", 0, 0.5, 0.5], ["O", "4i", 0.1873, 0, 0.1293], ["O", "4i", 0.389, 0, 0.6271], ["O", "8j", 0.0549, 0.2417, 0.8898], ["O", "8j", 0.1197, 0.2682, 0.6202]], "relaxed_in": "r²SCAN+U (U = 3 eV on W)", "starting_structure": "a calculated one from the Alexandria database"}, "ground_state": {"method": "r²SCAN+U", "program": "dft", "energy_above_hull_meV_per_atom": 83, "magnetic_order": "antiferromagnetic"}, "notes_on_the_results": {"notes": ["In the calculated order, spins are parallel out to 5.85 Å, and opposed in all of the W1–W1 pairs at 5.89 Å and in all of the W2–W2 pairs at 5.89 Å. An element's sites are numbered as they come in the structure. The real crystal's pattern can be another.", "It isn't an altermagnet, since a translation takes one spin's atoms to the other's, which makes the two spins' bands the same at every k-point. None of the orders that were searched is one.", "The remaining notes are on the crystal's structure and ground state.", "The crystal's relaxation began in space group R-3m with 20 atoms in the primitive cell, and didn't keep that symmetry.", "Another structure of this formula, one from Alexandria in space group R-3m, lies 69 meV per atom below the crystal.", "The lowest calculated mixture of competing phases rests on the fitted energy of W, with which that metal's compounds are usually off by 0.1 eV for each of its atoms, and seldom by over 0.3. Alloys and other metal-rich compounds of W are left out in r²SCAN+U, and one of them might lower the mixture."]}}